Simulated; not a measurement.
{"formula": "C6H18Cl4P2Si", "space_group": "P2_1/c", "property": "spin–orbit splittings at the band edges", "method": {"name": "r²SCAN with spin–orbit coupling", "program": "dft", "known_error": "In our tests on 11 semiconductors with no atom heavier than tellurium, r²SCAN's split-off energies were typically 5% under the measured ones (in Carrier and Wei, arXiv:cond-mat/0403409), while its gaps are usually too narrow, and its spin splittings have had only one test against measurement (Sakano et al., arXiv:1205.3005)."}, "notes": ["The bands, and so the gap, were made self-consistent with spin–orbit coupling, with no atom moved.", "The crystal has an inversion, which with time reversal keeps every level twofold, so no band's spins are split.", "Coordinates of k are in the reciprocal axes of the conventional cell.", "The remaining notes are on the crystal's structure and ground state.", "In a crystal of molecules, the gap in r²SCAN+rVV10 was typically 35 to 45% narrower than by G₀W₀ in our tests."], "structure": {"cell": {"a": 6.467, "b": 8.185, "c": 12.97, "beta": 101.86}, "sites": [["Si", "2a", 0, 0, 0], ["C", "4e", -0.0018, 0.1367, 0.635], ["C", "4e", 0.3328, 0.1476, 0.2284], ["C", "4e", 0.3573, 0.1766, 0.5379], ["P", "4e", 0.1791, 0.2125, 0.1029], ["H", "4e", 0.0756, 0.6839, 0.8028], ["H", "4e", 0.0864, 0.0259, 0.6625], ["H", "4e", 0.1222, 0.6109, 0.935], ["H", "4e", 0.2302, 0.0786, 0.2695], ["H", "4e", 0.2728, 0.1417, 0.4594], ["H", "4e", 0.3943, 0.2546, 0.275], ["H", "4e", 0.4124, 0.0672, 0.5837], ["H", "4e", 0.4624, 0.0702, 0.216], ["H", "4e", 0.4903, 0.2541, 0.5303], ["Cl", "4e", 0.1845, 0.6928, 0.6039], ["Cl", "4e", 0.2344, 0.5036, 0.3961]], "relaxed_in": "r²SCAN+rVV10", "starting_structure": "a measured one from the Crystallography Open Database"}, "values": {"r²SCAN_gap_without_the_coupling_eV": 4.74, "r²SCAN_gap_with_the_coupling_eV": 4.73, "valence_top_at": "near k = (0.17, 0.48, −0.42)", "conduction_bottom_at": "near k = (0.38, 0.46, 0.21)", "valence_spin_splitting_meV": 0, "valence_spin_splitting_coefficient_α_eV_Å": 0, "conduction_spin_splitting_meV": 0, "conduction_spin_splitting_coefficient_α_eV_Å": 0}, "ground_state": {"method": "r²SCAN+rVV10", "program": "dft", "energy_above_hull_meV_per_atom": 3, "magnetic_order": "none"}, "notes_on_the_results": {"notes": ["Without the coupling, neither edge is a threefold level that lies clear of the other bands, so no split-off energy is given."]}, "run_times": {"this_property": ["r²SCAN single point, 2 runs (62 atoms): 7 s (16 k-points) and 11 s (75 k-points) on 16 vCPUs (AMD EPYC).", "r²SCAN single point with band energies, 3 runs (62 atoms, 16 k-points): from 20 s (bands at 47 k-points) to 21 s (bands at 57 k-points) on 16 vCPUs (AMD EPYC), summing to 62 s.", "r²SCAN+SOC single point with band energies (62 atoms, 16 k-points, with a search for the band edges over many further k-points): 25 s on 16 vCPUs (AMD EPYC).", "Together these used 28 vCPU-minutes."]}}